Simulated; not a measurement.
{"formula": "K3PaU2As6", "space_group": "C2/m", "property": "magnetic ground state among collinear orders", "method": {"name": "r²SCAN+rVV10", "program": "dft", "known_error": "On compounds of Ce, Yb and the actinides in our tests, it told rightly whether a magnet has a net moment or is an antiferromagnet in 29 of 41, and gave moments to 30 of 43 that have no magnetic order. Its competing phases and elements may have used any of our builds. Put on one zero, their energies agreed within 0.13 meV per atom in nine of ten, but about one magnetic run in fifty ended in another state."}, "notes": ["The moments are spins alone, and a site's is that within a sphere whose radius is about 0.4 of its atom's shortest bond.", "The values with spin–orbit coupling rest on a further run, with no atom moved and the spins started along c. All the others leave it out. A small change in an actinide's spin doesn't show that the coupling matters little.", "Few compounds of Pa have been made, so a missing competing phase is likelier than usual.", "A partly filled 5f shell has several states in r²SCAN, and a calculation can end in one that is up to 0.1 eV per atom above the lowest, with another gap and another ranking of the magnetic orders.", "The moments on uranium are the spins alone, without the orbital moment, which opposes the spin and is usually as large or larger. The real moments on uranium, and their order, may be quite different, or they may vanish.", "The fillings of the 5f orbitals in these states weren't compared, so some of the difference between them may not be a coupling of the spins."], "caution": "Some of these results are doubtful; see the notes after them.", "structure": {"cell": {"a": 7.357, "b": 12.743, "c": 7.897, "beta": 108.09}, "sites": [["K", "2a", 0, 0, 0], ["K", "4g", 0, 0.3334, 0], ["Pa", "2d", 0, 0.5, 0.5], ["U", "4h", 0, 0.1666, 0.5], ["As", "4i", 0.2283, 0, 0.6896], ["As", "8j", 0.2306, 0.3325, 0.6895]], "relaxed_in": "r²SCAN+rVV10", "starting_structure": "a calculated one from the Alexandria database"}, "values": {"magnetic_order": "antiferromagnetic", "kind_of_order_is_decided_in_this_method": true, "net_moment_μB_per_formula_unit": 0.0, "site_moments_μB": {"U": [1.65, -1.65]}, "with_spin_orbit": {"sizes_of_spin_moments_μB": {"U": 1.47}}, "without_it_on_the_same_k_points": {"sizes_of_spin_moments_μB": {"U": 1.65}}, "list_of_orders": [{"order": "the ground state's order (spins opposed in all of the U–U pairs at 4.25 Å and none at 7.90 Å)", "energy_meV_per_magnetic_atom": -38}, {"order": "spins opposed in all of the U–U pairs at 4.25 Å and all at 7.90 Å", "energy_meV_per_magnetic_atom": -38}, {"order": "spins opposed in 2/3 of the U–U pairs at 4.25 Å and none at 7.90 Å", "energy_meV_per_magnetic_atom": -19.7}, {"order": "spins opposed in 2/3 of the U–U pairs at 4.25 Å and all at 7.90 Å", "energy_meV_per_magnetic_atom": -19.7}, {"order": "parallel spins", "energy_meV_per_magnetic_atom": 0}]}, "ground_state": {"method": "r²SCAN+rVV10", "program": "dft", "energy_above_hull_meV_per_atom": 26}, "notes_on_the_results": {"notes": ["By their coarse meshes of k-points, the list's energies can be several meV off.", "Spins are opposed in all of the U–U pairs at 4.25 Å. The spins form alternating (010) layers, 2.1 to 4.2 Å apart.", "This is the lowest state found from 14 collinear starts. The list's distances and energies, per U, are from rougher runs with fewer k-points, on the structure relaxed from parallel spins. With the full k-points, and relaxed only where that promised a gain, this state lies 38 meV per U below parallel spins. Relaxing this order promised next to no gain, so its structure is the one to which the parallel start relaxed. The list leaves out further states, from −16.6 up.", "At its size, the gap in r²SCAN+rVV10 is typically 20 to 40% too narrow, by our tests, and can be under half the real one."]}}